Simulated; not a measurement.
{"formula": "LaNpO2S", "space_group": "P3m1", "property": "refractive index and optical absorption", "method": {"name": "r²SCAN by independent particles, moved to HSE06's gap, without excitons, local fields, phonons or spin–orbit coupling", "program": "dft", "known_error": "We have no test on magnets, and in our tests on 54 other crystals with direct gaps over 1.2 eV, it missed the refractive index measured below the gap by 3% on average."}, "notes": ["Spin–orbit coupling, which is left out, splits a partly filled f shell, and may change the gap and this spectrum markedly.", "The onsets share the error of HSE06's gap. We have no test on such magnets, and in our tests on four magnetic dioxides of actinides HSE06 missed the measured gap by 0.3 eV on average.", "The remaining notes are on the crystal's structure and ground state.", "A partly filled 5f shell has several states in r²SCAN, and a calculation can end in one that is up to 0.1 eV per atom above the lowest, with another gap and another ranking of the magnetic orders.", "The ground state's moments on neptunium are the spins alone, without the orbital moments that spin–orbit coupling brings. The real moments on neptunium, and their order, may be quite different, or they may vanish.", "r²SCAN puts the filled 5f levels of neptunium too high and the empty ones too low, so the real gap may be much wider than r²SCAN's, as it was by 1.5 to 2 eV in our tests of three dioxides.", "With spin–orbit coupling a gap in r²SCAN is usually too narrow, so it needn't be nearer the real one than the gap without.", "r²SCAN can choose the wrong magnetic order, or give one to a crystal that really has none."], "caution": "Some of these results are doubtful; see the notes after them.", "structure": {"cell": {"a": 3.993, "c": 6.892}, "sites": [["La", "1a", 0, 0, 0], ["Np", "1b", "1/3", "2/3", 0.4412], ["O", "1a", 0, 0, 0.3574], ["O", "1b", "1/3", "2/3", 0.1022], ["S", "1c", "2/3", "1/3", 0.72]], "relaxed_in": "r²SCAN", "starting_structure": "a calculated one from the Open Quantum Materials Database"}, "values": {"refractive_index_at_long_wavelengths": 2.45, "electronic_permittivity": 6.01, "refractive_index_at_589_nm": 2.92, "refractive_index_at_589_nm_by_polarisation": {"across c": 3.0, "along c": 2.77}, "birefringence_at_long_wavelengths": 0.073, "birefringence_at_589_nm": 0.293, "abbe_number": null, "onset_of_direct_absorption_at_1_per_μm_eV": 1.85, "onset_above_band_gap_eV": 0.03, "onset_of_direct_absorption_at_10_per_μm_eV": 2.19, "direct_absorption_at_589_nm_per_μm": 6.3, "efficiency_of_an_ideal_solar_cell_0.5_μm_thick_by_direct_absorption_percent": 25.6}, "ground_state": {"method": "r²SCAN", "program": "dft", "energy_above_hull_meV_per_atom": 5, "magnetic_order": "ferromagnetic", "kind_of_order_is_decided_in_this_method": false}, "notes_on_the_results": {"notes": ["Every transition is moved up by 0.89 eV, which makes the least direct gap 1.82 eV, as in HSE06. That is also its band gap. The calculated cell, of 20 atoms, is nearly 4 copies of a smaller one, whose bands it folds together, so the least direct gap here may be an indirect gap of that smaller cell.", "The transition across r²SCAN's least direct gap is weak: its Kane energy 2|p|²/m is 0.22 eV, as a mean over polarisations (0.32 across c and 0.00 along c). No transition at that point up to 3.0 eV higher has a mean Kane energy of 1 eV.", "Some polarisation reaches 1 per μm at 1.83 eV, and at 2.06 eV all of them do, a spread of 0.23 eV. By axis, it is first reached at 1.83 eV across c and 2.06 eV along c.", "Up to 9 eV, the mean ε₂, smoothed by 0.1 eV, has peaks of 3.5 at 2.7 eV and 5.7 at 7.1 eV.", "Light of 589 nm lies above the direct gap, so the index there is the real part of a complex one, which we haven't tested and which can change fast with the wavelength. The mean index doesn't rise from 656 nm to 486, where it is 2.85 and 2.62, so it has no Abbe number.", "Sunlight (AM1.5G) offers 19.2 mA/cm² above the band gap of 1.82 eV, of which a film 500 nm thick on a mirror, with no reflection at its front, absorbs 18.3. With only the radiative loss of a perfect absorber with that gap, a film's efficiency would be 25.6%.", "In a magnet one shift for all transitions is crude, and those within an ion's own shell, which colour many such crystals, are missing. Its magnetic order, with its orbitals, has less symmetry than the given structure, and so adds to any difference between polarisations. Domains, or warmth, would average that part out. With Np, spin–orbit coupling could lower the edge by anything from almost nothing to about 1.2 eV, and no value from this spectrum is corrected for that. If p, d or f levels of Np form a band edge, spin–orbit coupling mixes them, which can brighten a weak or forbidden transition, though not one that parity forbids, and can shrink the spread between polarisations. r²SCAN misplaces the f levels of La and Np, so the transitions from or to them are unreliable.", "The order of its spins splits polarisations that the given structure makes alike, so the spread of the onsets is unsure, and the birefringence may owe something to that order.", "The remaining notes are on the crystal's structure and ground state.", "The magnetic order is undecided, since the lowest states are too close to rank with confidence.", "The gap depends on the order: in r²SCAN and on the same k-points, another state, with opposed spins and no net moment, has a gap that is 0.13 eV wider.", "A distortion to a lower symmetry strains the crystal by up to 0.2% and shifts atoms by up to 0.01 Å, which is averaged out in the structure that is given."]}, "run_times": {"this_property": ["HSE06 single point with band energies, 2 runs (20 atoms, 3×3×3 k-mesh, bands at 6 k-points, spin-polarised): 54 min to 1.7 h each on 16 vCPUs (Intel Xeon).", "PBEsol+U single point, 2 runs (20 atoms, 9 k-points, spin-polarised): 38 s to 7.1 min each on 4 vCPUs (Intel Xeon).", "PBEsol+U search for the lowest filling of the orbitals (20 atoms, 9 k-points, spin-polarised, light settings): 3.6 min on 4 vCPUs (Intel Xeon).", "r²SCAN single point with independent-particle optics, with its SCF unconverged, 2 runs (20 atoms, 96 k-points, 171 empty bands, spin-polarised): 7.1 to 16 min each on 16 vCPUs (Intel Xeon).", "r²SCAN single point with independent-particle optics (20 atoms, 96 k-points, 171 empty bands, k·p interpolation between the k-points, spin-polarised): 29 min on 32 vCPUs (Intel Xeon).", "r²SCAN single point with independent-particle optics (20 atoms, 96 k-points, 1 k-point for the optics, 124 empty bands, spin-polarised): 18 min on 16 vCPUs (Intel Xeon).", "Together these used 69 vCPU-hours."]}}